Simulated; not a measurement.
{"material": "amorphous As₃₄Ge₂₆Se₄₀", "family": "selector and phase-change alloys", "design": {"base": "Se", "second": "Ge", "second_percent": 26, "third": "As", "third_percent": 34, "fourth": null, "fourth_percent": 0}, "nominal_atomic_percent": {"As": 34.0, "Ge": 26.0, "Se": 40.0}, "method": "One cell of this glass, which learned potentials quenched from the melt and DFT then relaxed. One cell's values scatter about the glass's. The melts were cooled under a load, which was chosen to bring six trial glasses near their measured densities. So fast a quench leaves more disorder than a real glass has, and the composition may really crystallise or unmix. VASP then calculated the cells in r²SCAN+rVV10 at one k-point, without spin. A cell counts as relaxed if no force is over 0.15 eV/Å. A learned potential proposes how the ions follow a strain or a field, and directions in which it slides are pinned. That can leave one cell's modulus a fifth too high. The moduli are Voigt's averages, an upper bound. Neighbours are counted within 0.4 Å of the sum of their covalent radii but not across four-membered rings, and their means are over the atoms. The mean bond length averages each kind of bond's median. The formation energy is from the elements' crystals and molecules, whose runs had their own cutoff and k-meshes, with no correction. The electrons' responses are plain r²SCAN's. The spectrum is of independent electrons on a finer mesh, with the empty bands raised by HSE06's shift. Tauc's line is fitted where α is 100,000 to 400,000 per cm. The index is at 1550 nm, from that spectrum alone. The index leaves out the defects' absorption, below the Tauc gap or under 0.25 eV in r²SCAN. A nearly gapless cell's index can be a fifth from the others'.", "check_against_measurements": {"summary": "Against measurements on chalcogenide films and glasses, this method's mean error, and its root-mean-square error in a change, were: density 3% low and 4% (32 cases, and 1 with no value); Young's modulus 14% low and 20% (32 cases); index 7% high and 11% (18 cases); dielectric constant κ 4% high and 24% (8 cases, and 2 with no value); Tauc gap 22% low and 29% (27 cases). Over amorphous materials of all sorts, they were 1% high and 2% for 50 bond lengths, and 1% high and 13% for 53 coordination numbers. Between like materials the Tauc gap did no better than predicting no change. There were too few cases to judge dielectric constant κ. No formation energy or thermal conductivity was compared.", "properties": {"density": {"bar": "met", "least_change_taken_as_resolved": "10%"}, "Young's modulus": {"bar": "missed, with an error in a change of 20%, against a bar of 13% and 44% for predicting no change", "least_change_taken_as_resolved": "22%"}, "refractive index": {"bar": "missed, with an error in a change of 11%, against a bar of 3.5% and 22% for predicting no change", "least_change_taken_as_resolved": "13%"}, "mean bond length": {"bar": "missed, with an error in a change of 2.7% among films, against a bar of 2% and 22% for predicting no change", "least_change_taken_as_resolved": "4%"}, "mean coordination number": {"bar": "missed, with an error in a change of 13% (15% among films), against a bar of 10% and 69% for predicting no change", "least_change_taken_as_resolved": "17%"}}, "failed": {"Tauc gap, between like materials": "an error in a change of 29%, against a bar of 9% and 24% for predicting no change"}}, "atoms_in_the_cell": {"As": 34, "Ge": 26, "Se": 40}, "density_g_per_cm3": 4.579, "youngs_modulus_gpa": 25.369, "mean_coordination": 2.86, "mean_bond_length_angstrom": 2.437, "formation_energy_ev_per_atom": -0.062, "static_dielectric_constant": 12.004, "refractive_index": 3.09, "tauc_gap_ev": 1.315, "bulk_modulus_gpa": 16.524, "shear_modulus_gpa": 10.196, "electronic_dielectric_constant": 8.773, "hse06_gap_between_levels_at_gamma_ev": 1.305, "failures": [], "structure_from_the_learned_potential": {"cubic_cell_side_angstrom": 14.023, "positions_angstrom": {"As": [[10.068, 11.565, 9.905], [7.001, 0.055, 2.32], [4.578, 10.592, 12.41], [7.289, 10.062, 9.706], [1.389, 11.608, 0.777], [7.256, 4.58, 9.763], [12.233, 4.95, 1.984], [13.262, 7.144, 2.446], [9.415, 4.09, 13.099], [3.639, 3.046, 8.619], [4.937, 7.676, 12.026], [4.907, 12.789, 2.916], [7.677, 3.028, 11.671], [3.088, 4.31, 10.661], [3.675, 9.901, 8.557], [5.259, 5.48, 10.97], [3.895, 4.461, 1.101], [7.137, 8.817, 11.853], [3.236, 9.129, 10.943], [1.222, 11.596, 10.503], [6.158, 4.431, 13.003], [6.037, 2.664, 8.694], [6.538, 2.012, 0.866], [3.519, 0.839, 3.345], [10.83, 13.142, 3.553], [7.99, 6.07, 13.504], [3.445, 12.372, 13.614], [0.146, 4.064, 3.222], [4.314, 0.987, 5.686], [11.985, 8.948, 10.887], [5.824, 13.014, 5.273], [9.822, 12.01, 7.439], [7.729, 0.501, 4.612], [8.929, 2.684, 1.094]], "Ge": [[11.7, 8.742, 1.21], [1.209, 0.253, 3.974], [4.678, 6.386, 6.169], [11.614, 5.118, 10.42], [6.112, 2.37, 4.822], [11.722, 13.228, 10.577], [9.049, 8.461, 4.749], [9.225, 13.147, 1.537], [8.072, 9.795, 1.977], [13.804, 1.708, 2.645], [8.656, 13.57, 10.077], [13.573, 13.19, 7.033], [5.601, 3.495, 2.646], [1.51, 3.883, 1.193], [12.271, 7.269, 4.645], [12.926, 5.254, 13.643], [12.551, 7.776, 8.034], [5.714, 11.768, 10.594], [6.962, 3.695, 6.684], [3.019, 1.005, 10.183], [13.485, 10.648, 11.975], [2.116, 4.571, 7.161], [13.891, 13.357, 9.448], [10.701, 4.963, 7.146], [5.428, 7.25, 2.815], [0.412, 11.96, 3.868]], "Se": [[7.939, 13.51, 7.793], [0.836, 0.99, 6.194], [4.871, 8.354, 4.851], [11.517, 1.432, 3.287], [13.993, 7.126, 6.312], [3.306, 6.638, 8.062], [0.598, 1.521, 9.843], [12.511, 11.848, 2.408], [11.574, 7.191, 13.229], [11.291, 13.859, 6.839], [1.814, 13.275, 12.122], [8.528, 6.953, 11.291], [0.667, 1.78, 0.397], [9.767, 0.756, 13.925], [3.467, 2.495, 12.156], [8.805, 11.215, 0.215], [12.51, 10.059, 8.648], [9.42, 7.848, 2.212], [5.878, 9.11, 8.085], [2.044, 10.56, 2.857], [4.189, 12.243, 8.856], [3.592, 4.583, 5.124], [6.975, 6.041, 6.663], [5.908, 9.035, 1.322], [13.448, 7.109, 10.196], [6.714, 13.721, 11.464], [0.646, 9.582, 13.74], [12.501, 4.057, 8.341], [10.356, 1.172, 10.493], [11.293, 9.355, 5.08], [12.169, 12.465, 12.817], [1.231, 5.721, 13.694], [0.256, 11.133, 6.072], [9.187, 3.126, 7.371], [8.148, 10.822, 4.065], [3.32, 6.586, 2.001], [12.885, 3.656, 11.907], [10.25, 7.157, 8.037], [7.026, 5.458, 2.765], [10.819, 5.331, 4.821]]}}, "structure_relaxed_by_dft": {"cubic_cell_side_angstrom": 14.017, "positions_angstrom": {"As": [[10.052, 11.617, 9.908], [6.956, 0.054, 2.245], [4.591, 10.586, 12.377], [7.367, 10.004, 9.834], [1.463, 11.648, 0.788], [7.388, 4.608, 9.724], [12.249, 4.944, 1.973], [13.25, 7.162, 2.458], [9.463, 4.108, 13.122], [3.685, 3.048, 8.685], [4.881, 7.643, 12.037], [4.936, 12.726, 2.905], [7.813, 3.034, 11.604], [3.109, 4.341, 10.689], [3.775, 9.87, 8.506], [5.29, 5.499, 10.903], [3.949, 4.593, 1.084], [7.121, 8.789, 12.006], [3.231, 9.123, 10.897], [1.223, 11.581, 10.509], [6.154, 4.348, 12.912], [6.095, 2.644, 8.763], [6.469, 2.073, 0.817], [3.557, 0.799, 3.358], [10.807, 13.141, 3.47], [7.929, 6.022, 13.549], [3.51, 12.384, 13.594], [0.207, 4.054, 3.161], [4.321, 0.937, 5.714], [11.932, 8.962, 10.929], [5.871, 12.979, 5.257], [9.815, 12.028, 7.428], [7.729, 0.504, 4.525], [8.884, 2.668, 1.084]], "Ge": [[11.668, 8.752, 1.215], [1.203, 0.19, 3.933], [4.6, 6.352, 6.226], [11.528, 5.064, 10.43], [6.09, 2.363, 4.817], [11.731, 13.272, 10.573], [8.953, 8.512, 4.746], [9.163, 13.086, 1.462], [8.03, 9.782, 1.931], [13.864, 1.687, 2.563], [8.662, 13.64, 10.079], [13.601, 13.152, 7.039], [5.568, 3.514, 2.659], [1.58, 3.91, 1.109], [12.194, 7.3, 4.637], [12.92, 5.261, 13.624], [12.502, 7.798, 8.04], [5.77, 11.772, 10.571], [6.945, 3.656, 6.7], [3.123, 0.963, 10.183], [13.459, 10.659, 11.974], [2.106, 4.483, 7.215], [13.915, 13.378, 9.451], [10.666, 5.005, 7.138], [5.378, 7.257, 2.898], [0.404, 11.889, 3.863]], "Se": [[7.959, 13.585, 7.789], [0.775, 1.003, 6.131], [4.811, 8.347, 4.936], [11.546, 1.429, 3.074], [13.927, 7.131, 6.288], [3.163, 6.64, 8.071], [0.688, 1.535, 9.797], [12.488, 11.728, 2.418], [11.558, 7.204, 13.218], [11.321, 13.842, 6.803], [1.765, 13.253, 12.18], [8.543, 6.96, 11.371], [0.82, 1.754, 0.345], [9.682, 0.74, 13.866], [3.505, 2.511, 12.168], [8.696, 11.158, 0.11], [12.525, 10.072, 8.687], [9.405, 7.843, 2.204], [5.998, 9.043, 8.163], [2.038, 10.484, 2.863], [4.304, 12.176, 8.741], [3.558, 4.527, 5.158], [6.905, 6.012, 6.724], [5.827, 9.047, 1.395], [13.374, 7.087, 10.207], [6.738, 13.737, 11.492], [0.664, 9.636, 13.762], [12.467, 4.067, 8.338], [10.372, 1.235, 10.516], [11.205, 9.369, 5.15], [12.146, 12.487, 12.815], [1.219, 5.765, 13.642], [0.296, 11.094, 6.083], [9.203, 3.145, 7.38], [8.191, 10.917, 3.97], [3.241, 6.601, 2.155], [12.883, 3.641, 11.897], [10.186, 7.166, 8.085], [6.999, 5.49, 2.825], [10.709, 5.392, 4.819]]}}, "run_times": ["melt and quench on a learned NEP in LAMMPS, and an anneal on PET-MAD-S 1.6, 6 runs (100 atoms): 877 to 1,226 s each on 4 vCPUs (AMD EPYC, Intel Xeon).", "r²SCAN+rVV10 relaxation in VASP, 6 runs (100 atoms): 524 to 2,049 s each on 16 vCPUs (AMD EPYC, Intel Xeon).", "r²SCAN response to a field in VASP, 3 runs (100 atoms): 1,095 to 2,165 s each on 16 vCPUs (AMD EPYC, Intel Xeon).", "r²SCAN+rVV10 force constants in VASP, 3 runs (100 atoms): 370 to 530 s each on 16 vCPUs (AMD EPYC, Intel Xeon).", "r²SCAN+rVV10 elastic constants in VASP, 6 runs (100 atoms): 764 to 1,286 s each on 16 vCPUs (AMD EPYC).", "HSE06 levels in VASP, 4 runs (100 atoms): 162 to 527 s each on 16 vCPUs (AMD EPYC).", "r²SCAN optical spectrum in VASP, 4 runs (100 atoms): 494 to 1,109 s each on 16 vCPUs (AMD EPYC, Intel Xeon).", "r²SCAN response to a field in VASP, with no result: 10,041 s on 16 vCPUs (AMD EPYC)."]}